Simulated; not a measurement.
{"formula": "Cs4SbBr", "space_group": "C2/c", "property": "Bader charges", "method": {"name": "r²SCAN+rVV10, with Bader's analysis of the density", "program": "our DFT code", "known_error": "In our tests on over 100 crystals, our DFT code's and VASP's mean charges of an element differed by 0.01 e in the median, and by about 0.3 e at most, in perchlorates, where our DFT code's match a calculation with all the electrons."}, "notes": ["A Bader charge is not an oxidation state: in a salt it's usually smaller, and in an alloy it also counts how the atoms share the space.", "Our own script averages the atoms' charges, and gives any maximum of the density on a bond between two like atoms of a non-metal or metalloid to those atoms.", "The values leave out spin–orbit coupling."], "caution": "The crystal's structure or ground state is in some doubt; see the notes after the results.", "values": {"mean_charges_e": {"Cs": 0.68, "Sb": -1.89, "Br": -0.84}, "mean_basin_volumes_Å3": {"Cs": 45.9, "Sb": 78.3, "Br": 40.9}}, "structure": {"cell": {"a": 10.867, "b": 16.473, "c": 7.6, "beta": 115.39}, "sites": [["Cs", "8f", 0.1214, 0.1742, 0.0821], ["Cs", "8f", 0.1943, 0.4366, 0.3082], ["Sb", "4e", 0, 0.6381, 0.25], ["Br", "4e", 0, -0.0035, 0.25]], "relaxed_in": "r²SCAN+rVV10", "starting_structure": "a calculated one from the Alexandria database"}, "ground_state": {"method": "r²SCAN+rVV10", "program": "our DFT code", "energy_above_hull_meV_per_atom": 66, "magnetic_order": "none"}, "notes_on_the_results": {"notes": ["The remaining notes are on the crystal's structure and ground state.", "The crystal's relaxation moved far from the starting structure.", "In r²SCAN+rVV10, a gap as narrow as this crystal's is often half the real one, or less."]}, "run_times": {"this_property": ["Our DFT code, r²SCAN+rVV10 single point with Bader charges (12 atoms, 60 k-points): 21 s on 16 vCPUs (Intel Xeon)."]}}